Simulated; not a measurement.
{"formula": "Cr(NH3)2F3", "space_group": "C2/m", "property": "magnetocrystalline anisotropy and orbital moments", "method": {"name": "r²SCAN with spin–orbit coupling, in the projected form, by second variation", "program": "dft", "known_error": "On insulators with first-row d³ or high-spin d⁵ ions in our tests, it missed the measured anisotropy by up to 0.35 meV per magnetic atom. On eight of those in the DFT code, second variation missed by up to 0.13 meV, which was half of that crystal's measured value, and gave the wrong sign for one with a tiny anisotropy. r²SCAN has no unique form for spins that can tilt. On 60 random magnets with small cells, in the DFT code but with older PAW data and coarser k-meshes, the spin–orbit part in its multicollinear form, which we trust less, differed from the projected form's by a median of 21%, and had the other sign for 6. In the projected form, second variation came within 10% of self-consistent runs for 56 of the 58 of those that had both."}, "notes": ["These values belong to the calculated collinear order, which may well not be the real one, and another order would have others.", "The anisotropy is for 0 K, and includes the dipolar energy. We haven't tested the orbital moments against measurements.", "An element's sites are numbered as they come in the structure.", "The remaining notes are on the crystal's structure and ground state.", "In our tests on oxides, the gap in r²SCAN with a U missed measured ones by 0.5 eV on average, and was about as often too wide as too narrow.", "r²SCAN+U+rVV10 can choose the wrong magnetic order, or give one to a crystal that really has none."], "caution": "Some of these results are doubtful; see the notes after them.", "structure": {"cell": {"a": 9.836, "b": 3.895, "c": 6.816, "beta": 131.95}, "sites": [["Cr", "2a", 0, 0, 0], ["N", "4i", 0.2819, 0, 0.2866], ["H", "4i", 0.3317, 0, 0.474], ["H", "8j", 0.1613, 0.292, 0.7271], ["F", "2b", 0, 0.5, 0], ["F", "4i", 0.015, 0, 0.738]], "relaxed_in": "r²SCAN+U+rVV10 (U = 1 eV on Cr)", "starting_structure": "a calculated one, made by putting other elements into a structure from the Materials Project or the Crystallography Open Database and relaxing it with the learned potential PET-OMat"}, "values": {"anisotropy_constant_MJ_per_m3": 0.047, "anisotropy_energy_meV_per_magnetic_atom": 0.029, "easy_axis": "[0.88 0.16 1]", "hard_axis": "[−0.06 1 −0.04]", "direction_is_clear_of_the_known_error": false, "orbital_moments_μB": {"spins along [0.88 0.16 1]": {"Cr": -0.026}, "spins along [−0.17 −0.09 1]": {"Cr": -0.025}}}, "ground_state": {"method": "r²SCAN+U+rVV10", "program": "dft", "energy_above_hull_meV_per_atom": 3, "magnetic_order": "antiferromagnetic"}, "notes_on_the_results": {"notes": ["In the calculated order, spins are opposed in all of the Cr–Cr pairs at 3.89 Å and in half at 5.29 Å. The real crystal's pattern can be another.", "Spin–orbit coupling is added to the collinear state by second variation. In r²SCAN the spin moments within atomic spheres are Cr ±2.36, F2 ±0.03 μB. This calculation leaves out the U, so its moments and gap differ from the ground state's. Without spin–orbit coupling, and on a rough k-mesh, the gap is about 3.1 eV.", "The easiest direction comes out as [0.88 0.16 1]. Spins along [−0.17 −0.09 1] cost 0.0288 meV per magnetic atom more, and along [−0.06 1 −0.04], the hardest, 0.0579. The barrier between the first two is K = 0.047 MJ/m³. K is less than semilocal functionals usually miss by in an insulator, so which direction is easier isn't settled. The order has less symmetry than the crystal, and this is for the domain whose spins are reversed by the shortest step along [1 −1 0] and kept by that along [110].", "In meV per magnetic atom, the energy along [−0.17 −0.09 1] less that along [0.88 0.16 1] is made of +0.0372 from spin–orbit coupling in second variation and −0.0084 from the dipolar fields between the atoms (without a sample's shape). Half the change in each element's spin–orbit energy is Cr +0.0287, N +0.0003, H +0.0000, F +0.0079. That splits what two elements cause together equally between them, and would add up to the first part if second order were exact.", "Orbital moments are means over a site's atoms, projected on orthogonalised (Löwdin) atomic orbitals, in second variation, and positive where parallel to the atom's spin.", "The dipolar part is summed over the spin density of the run without spin–orbit coupling. It leaves out each atom's field on itself, taking an atom to be all the points that lie nearest to it. With touching spheres as the atoms, it would be −0.0015 meV per magnetic atom, in place of −0.0084.", "In its projected form, r²SCAN sees the spin density only along the direction that is being tested, so a tilt of the spins away from that direction has no exchange field.", "The finest k-mesh has 480 points, with a smearing of 0.05 eV. The directions are compared by their free energies at that smearing. The PAW data and the cutoff, of 627 eV, are the defaults of the DFT code."]}, "run_times": {"this_property": ["r²SCAN single point (24 atoms, 60 k-points, spin-polarised): 28 s on 4 vCPUs (Intel Xeon).", "NumPy and SciPy, dipolar sum over the spin density: 17 s on 4 vCPUs (Intel Xeon).", "r²SCAN single point with force-theorem magnetic anisotropy, continued from the converged state (24 atoms, 60 k-points, 480-point k-mesh for the non-self-consistent bands, spin-polarised): 3.9 min on 4 vCPUs (Intel Xeon).", "Together these used 18 vCPU-minutes."]}}